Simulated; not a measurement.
{"formula": "Hf2VS4", "space_group": "C2/m", "property": "relaxed structure and formation energy", "method": {"name": "r²SCAN", "program": "dft", "known_error": "On magnetic metals in our tests, it missed measured formation enthalpies by 0.08 eV per atom and volumes by 2% on average. Its competing phases and elements may have used any of our builds. Put on one zero, their energies agreed within 0.13 meV per atom in nine of ten, but about one magnetic run in fifty ended in another state."}, "notes": ["A learned potential took the relaxation's first steps, and DFT finished it. No distortion of lower symmetry was looked for, except any that an order of spins or orbitals brings, so the crystal may be unstable against one.", "The values with spin–orbit coupling rest on a further run, with no atom moved and the spins started along c. All the others leave it out.", "The hull is built from a list of measured and predicted phases of these elements, in the same method. Most of those were relaxed by a learned potential and then loosely by DFT, which in a few left the potential's cell as it was.", "In our tests the cohesive energies of 22 transition metals missed by 0.4 eV per atom on average, and a compound carries its elements' errors in proportion.", "The states at the Fermi level are averaged over about 0.1 eV.", "A label such as S1 counts that element's sites, in the structure's order.", "The formation energy is relative to hcp Hf, bcc V and orthorhombic S₈.", "Our list of phases has no other structure of this formula, so none was compared.", "Without a U, r²SCAN can turn an insulating sulfide or selenide with moments into a metal, as r²SCAN did GaV₄S₈ in our tests, though most such metals had no gap in HSE06 either.", "r²SCAN can give a metal moments that are too large, or that the real one lacks, and can choose the wrong order."], "values": {"formation_energy_eV_per_atom": -1.615, "energy_above_hull_meV_per_atom": 23, "cohesive_energy_eV_per_atom": 5.79, "band_gap_eV": 0.0, "states_at_fermi_level_per_eV_per_atom": 0.33, "unenhanced_sommerfeld_coefficient_mJ_per_K2_per_mol_of_atoms": 0.78, "density_g_per_cm3": 6.82, "volume_Å3_per_atom": 18.64, "magnetic_order": "antiferromagnetic", "kind_of_order_is_decided_in_this_method": true, "net_moment_μB_per_formula_unit": 0.0, "formation_energy_with_spin_orbit_eV_per_atom": -1.611, "band_gap_with_spin_orbit_eV": 0.0, "states_at_fermi_level_with_spin_orbit_per_eV_per_atom": 0.33, "dimensions_of_bonding": 3, "is_polar": false, "nearest_neighbours_Å": {"V–S": 2.46, "Hf–S": 2.52}, "neighbours": {"Hf": "6 S at 2.52 to 2.61 Å, 1 V at 3.10 Å and 4 Hf (2 at 3.43 and 2 at 3.50 Å) [HfS₆ octahedron, angles 84 to 95°]", "V": "6 S (2 at 2.46 and 4 at 2.51 Å) and 2 Hf at 3.10 Å [VS₆ octahedron]", "S1": "1 V at 2.46 Å and 3 Hf (2 at 2.52 and 1 at 2.55 Å)", "S2": "2 V at 2.51 Å and 3 Hf (1 at 2.59 and 2 at 2.61 Å)"}, "shortest_distances_of_other_pairs_Å": {"V–V": 3.5}, "lowest_mixture_of_other_formulas": [{"formula": "Hf5S8", "space_group": "R-3m", "share_of_atoms": 0.619, "formation_energy_eV_per_atom": -1.776, "structure_is_by_analogy": true}, {"formula": "VS", "space_group": "P6_3/mmc", "share_of_atoms": 0.286, "formation_energy_eV_per_atom": -1.319, "structure_is_from": "the Materials Project"}, {"formula": "HfS", "space_group": "P-6m2", "share_of_atoms": 0.095, "formation_energy_eV_per_atom": -1.689, "structure_is_from": "the Materials Project"}], "energy_above_that_mixture_meV_per_atom": 23}, "structure": {"cell": {"a": 13.562, "b": 3.501, "c": 6.182, "beta": 117.24}, "sites": [["Hf", "4i", 0.2569, 0, 0.2451], ["V", "2a", 0, 0, 0], ["S", "4i", 0.1181, 0, 0.7935], ["S", "4i", 0.3759, 0, 0.7138]], "relaxed_in": "r²SCAN", "before_relaxation": {"source": "a calculated one from the Alexandria database", "space_group": "C2/m", "cell": {"a": 13.486, "b": 3.487, "c": 6.145, "beta": 116.87}, "sites": [["Hf", "4i", 0.2554, 0, 0.2461], ["V", "2a", 0, 0, 0], ["S", "4i", 0.1169, 0, 0.792], ["S", "4i", 0.3795, 0, 0.7161]]}}, "notes_on_the_results": {"notes": ["Through its 6 S, Hf shares a face with 1 V, edges with 6 Hf, and corners with 6 V. Through its 6 S, V shares faces with 2 Hf, edges with 2 V, and corners with 12 Hf.", "The relaxed crystal is itself among the listed phases, one built by analogy."]}, "run_times": {"relaxation_and_ground_state": ["The learned potential PET-OMat, first guess at the structure, which DFT may not use (7 atoms): 10 s on 4 vCPUs (AMD EPYC).", "r²SCAN single point, 6 runs (7 atoms): from 10 s (240 k-points, light settings) to 19 s (288 k-points, spin-polarised, light settings) on 4 vCPUs (AMD EPYC), summing to 92 s.", "r²SCAN single point, 13 runs (spin-polarised): from 9 s (14 atoms, 120 k-points, light settings) to 2.8 min (28 atoms, 192 k-points) on 16 vCPUs (AMD EPYC), summing to 7.4 min.", "r²SCAN relaxation, 3 runs (spin-polarised, 6 steps): from 21 s (7 atoms, 288 k-points) to 1.7 min (28 atoms, 90 k-points) on 16 vCPUs (AMD EPYC), summing to 2.6 min.", "r²SCAN single point with band energies (28 atoms, 192 k-points, bands at 274 k-points, spin-polarised): 7.0 min on 16 vCPUs (AMD EPYC).", "r²SCAN single point with density of states (28 atoms, 40 k-points, 320-point k-mesh for the density of states, spin-polarised): 89 s on 16 vCPUs (AMD EPYC).", "r²SCAN+SOC single point with density of states (28 atoms, 40 k-points, 320-point k-mesh for the density of states): 6.1 min on 16 vCPUs (AMD EPYC).", "Together these used 6.7 vCPU-hours."]}}